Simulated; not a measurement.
{"formula": "La2Rh3IrGe4", "space_group": "P-4m2", "property": "plasma frequency and Fermi velocity", "method": {"name": "r²SCAN", "program": "The DFT code and BoltzTraP2 26.3.1", "known_error": "In our tests on 28 metals, its plasma frequencies missed the measured ones by 13% in the median and were mostly too high, most of all in the magnets Fe and FeSn, at 1.7 and 2.6 times the measured."}, "notes": ["BoltzTraP2 interpolated the bands from 276 irreducible k-points. The sums over the Fermi surface are at 300 K, without spin–orbit coupling. The plasma frequency is Drude's, unscreened. All electrons are taken to have one mean free path λ, which isn't calculated. Correlations that make electrons heavier are left out."], "caution": "The crystal's structure or ground state is in some doubt; see the notes after the results.", "structure": {"cell": {"a": 4.289, "c": 10.115}, "sites": [["La", "2g", 0, 0.5, 0.2563], ["Rh", "1a", 0, 0, 0], ["Rh", "2g", 0, 0.5, 0.6256], ["Ir", "1b", 0.5, 0.5, 0], ["Ge", "1c", 0.5, 0.5, 0.5], ["Ge", "1d", 0, 0, 0.5], ["Ge", "2g", 0, 0.5, 0.8714]], "relaxed_in": "r²SCAN", "starting_structure": "a calculated one from the Alexandria database"}, "values": {"plasma_frequency_eV": 4.04, "rms_fermi_velocity_1e5_m_per_s": 4.48, "resistivity_times_mean_free_path_1e-16_ohm_m2": 14.4, "lowest_plasma_frequency_eV": 2.41, "highest_plasma_frequency_eV": 4.64, "resistivity_times_mean_free_path_along_best_axis_1e-16_ohm_m2": 11.1, "resistivity_times_mean_free_path_along_worst_axis_1e-16_ohm_m2": 35.2}, "ground_state": {"method": "r²SCAN", "program": "dft", "energy_above_hull_meV_per_atom": 19, "magnetic_order": "none"}, "notes_on_the_results": {"notes": ["The plasma frequency is 4.64 eV in the ab plane and 2.41 along c, with a root mean square of 4.04. On their own k-mesh, these sums have 0.58 states per eV and atom at the Fermi level.", "The resistivity times λ is 11.1 × 10⁻¹⁶ Ω m² in the ab plane and 35.2 along c, with a harmonic mean of 14.4.", "The remaining notes are on the crystal's structure and ground state.", "Another structure of this formula, one from the Materials Project in space group P-4m2 too but with its atoms arranged differently, lies 19 meV per atom below the crystal."]}, "run_times": {"this_property": ["r²SCAN single point with band energies (10 atoms, 256 k-points, bands at 50 k-points): 33 s on 4 vCPUs (AMD EPYC).", "r²SCAN single point with band energies, 4 runs (10 atoms, 256 k-points): from 14 s (bands at 126 k-points) to 32 s (bands at 320 k-points) on 16 vCPUs (AMD EPYC), summing to 90 s.", "BoltzTraP2, band interpolation and Boltzmann transport, 3 runs (10 atoms, 8 bands): from 3 s (50 irreducible k-points) to 4 s (276 irreducible k-points) on 4 vCPUs (AMD EPYC), summing to 11 s.", "Together these used 27 vCPU-minutes."]}}